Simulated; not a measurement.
{"formula": "LaInO3", "space_group": "Pnma", "property": "point defect", "of": {"defect": "interstitial O"}, "method": {"name": "HSE06 supercell at one k-point, with the atoms held where r²SCAN left them after a search in PBEsol, and corrected for its size", "program": "VASP 6.6.1, with our DFT code for the band gap and the permittivities, and pydefect 0.10.1 for the correction", "known_error": "This sort of defect wasn't checked systematically, but donors' levels deeper than 0.1 eV were 0.3 eV from measured ones on average, and anion vacancies' 0.5 eV."}, "notes": ["Charges from +2 to −2 were calculated, in a supercell of 80 atoms whose images lie 11.5 Å apart. There, at one mean-value k-point, away from Γ, VASP relaxed 16 defect structures with PBEsol, and then, with r²SCAN, the best at each charge that the defect held. A relaxation stops, often at its first step in the second functional, once it is predicted to gain under 4 meV more in the first or 8 meV in the second, and that gain is counted. One that runs out of steps may have up to 50 meV left. The size correction (after Kumagai and Oba) uses a static permittivity of 22 to 28 by axis.", "Each charge's spin was chosen in PBEsol, at a k-point that splits degenerate levels, so a higher one may be the true one. Only its likeliest places were calculated, so a lower one may have been missed. Only the nearest neighbours are listed, so longer bonds may be left out.", "The remaining notes are on the crystal's structure and ground state.", "The gap in r²SCAN is typically 20 to 30% too narrow, by our tests."], "caution": "Some of these results are doubtful; see the notes after them.", "values": {"host_band_gap_eV": 4.3, "stable_charges": [2, 1, 0, -2], "transition_levels": [{"charges": "+2/+1", "above_valence_band_eV": 0.18, "below_conduction_band_eV": 4.12}, {"charges": "+1/0", "above_valence_band_eV": 0.63, "below_conduction_band_eV": 3.67}, {"charges": "0/-2", "above_valence_band_eV": 2.34, "below_conduction_band_eV": 1.97}]}, "structure": {"cell": {"a": 5.95, "b": 8.251, "c": 5.735}, "sites": [["La", "4c", 0.0533, 0.25, 0.4845], ["In", "4a", 0, 0, 0], ["O", "4c", 0.4552, 0.25, 0.6129], ["O", "8d", 0.1983, 0.5597, 0.696]], "relaxed_in": "r²SCAN", "starting_structure": "a measured one from the Crystallography Open Database"}, "ground_state": {"method": "r²SCAN", "program": "our DFT code", "energy_above_hull_meV_per_atom": 0, "magnetic_order": "none"}, "notes_on_the_results": {"notes": ["VASP then ran HSE06 on five of the defect's structures and on the perfect cell, with the atoms held. Those are the states that were stable in r²SCAN or might become so, and the hybrid hasn't tested any other charge. The valence-band top is the perfect cell's highest level, moved by r²SCAN's step from its k-point to the true top, and the gap of 4.3 eV is HSE06's by our DFT code.", "As the Fermi level rises through the gap, the defect's charge goes from +2 to +1, then 0, then −2. (+2/+1) lies 0.18 eV above the valence-band top and 4.12 eV below the conduction-band bottom. (+1/0) lies 0.63 eV above the valence-band top and 3.67 eV below the conduction-band bottom. (0/−2) lies 2.34 eV above the valence-band top and 1.97 eV below the conduction-band bottom. It takes more than one electron at once (negative U), and there the charge −1 lies 0.35 eV higher.", "Counting from the valence-band top, the study from r²SCAN's energies, in the same gap, has (+2/+1) at 0.06 eV; (+1/0) at 0.75 eV; (0/−2) at 2.25 eV.", "At a charge of −2, it has 2 In at 2.19 to 2.25 Å, 2 La at 2.25 to 2.34 Å and 3 O at 2.46 Å, and 2 O atoms have moved 0.7 to 0.8 Å away from it. At a charge of 0, it has 1 O at 1.53 Å. At a charge of +1, with one unpaired electron and 76% of the atoms' spin on two O, it has 1 O at 1.39 Å. At a charge of +2, it has 2 O at 1.52 Å.", "At a charge of +1, HSE06 leaves a force of 1.6 eV/Å, net of any in the perfect cell, on an atom, so that state might gain up to some tenths of an eV by relaxing.", "That near the valence-band top, and at so high a charge, (+2/+1) may not lie in the gap at all, given the error of the correction for the cell's size.", "In the study in r²SCAN, the last hole at a charge of +2 is bound hardly more deeply, if at all, than one that traps itself in the perfect crystal, which gains 0.24 eV with its self-interaction avoided. So it may belong or pass to the host, and that charge may not be stable. HSE06 often makes so wide a gap too narrow, by a few tenths of an eV or, in the widest, by over 2 eV, so levels may lie further from one edge or both than is given, and one just inside the true gap may be missed.", "The remaining notes are on the crystal's structure and ground state.", "Only estimates put some other structures of this formula higher, so one may still be lower. They rest partly on a stored DFT result in our DFT code's r²SCAN, and partly on structures that a learned potential relaxed, and DFT didn't."]}, "run_times": {"this_property": ["Our DFT code, r²SCAN single point (20 atoms, 36 k-points): 11 s on 4 vCPUs (Intel Xeon 6975P-C).", "Our DFT code, HSE06 single point with band energies (20 atoms, 24 k-points, bands at 2 k-points): 52 s on 16 vCPUs (AMD EPYC).", "Our DFT code, r²SCAN single point with band energies (20 atoms, 64 k-points, bands at 4 k-points): 9 s on 4 vCPUs (AMD EPYC 9R45).", "Our DFT code, r²SCAN DFPT Γ-point phonons, permittivity and Born charges with their ground state (20 atoms, 36 k-points, further k-points of its own for the field's response): 1.9 min on 4 vCPUs (AMD EPYC 9R45).", "pydefect, finite-size charge corrections, 19 runs: 2 to 4 s each on 4 vCPUs (AMD EPYC), summing to 47 s.", "Its runs, timed or not, include those on the perfect crystal, and the semilocal search for the defect's structures."]}}